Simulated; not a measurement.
{"film": "amorphous La₂Hf₂O₇", "guest": "Li", "charge": "+1", "method": "Plane-wave PAW DFT in our DFT code, at Γ, in fixed periodic cells with one added atom of the guest. Many starts were proposed by a learned potential, and r²SCAN found every structure here, with a cutoff of 330 eV, coarse grids and a held total spin. Energies are single points at those structures, with a free spin and the program's search for lower electronic states, in r²SCAN, r²SCAN+rVV10 and PBEsol at 570 eV, and in HSE06 and DD-PBE0 at 510 eV. (The cutoffs are smooth, and the program's warnings quote their upper ends, 10% higher.) Another method may prefer another site, spin or path than r²SCAN's. DD-PBE0 is PBE0 with 1/ε∞ of exact exchange, here 0.24. A full shell with a wide gap was tested for a magnetic state only in r²SCAN. There is no spin–orbit coupling, and no thermal or zero-point term. A cell's highest filled and lowest empty Kohn–Sham levels are given where they lie at the guest, shifted for its images, which can put them outside the gap.", "cells": "The film is modelled by 6 periodic cells, with no surface, which were chosen from 8 for a low energy and a wide gap. First the learned potential PET-MAD-S 1.6 quenched them from the melt at a median rate of about 80 K/ps, with springs to keep hot anions from pairing. r²SCAN, in an earlier build of our DFT code, then aged each by keeping whichever of over 100 local disturbances lowered it, and r²SCAN+rVV10 relaxed it to zero stress. This record uses 2 of them.", "check_against_measurements": "This film and charge haven't been checked. In the method's main check, which it missed, singly charged ions' barriers in SiO₂ and As₂Se₃ were about a quarter too low. Six looser comparisons were from 56% too low to 31% too high, and four disputed or doubtful measurements were missed by factors of 2 to 9.", "known_errors": "Cells' barriers scatter by a median 21% of their mean. A missed chain leaves a barrier too high, and a missed site too low. Searched twice as hard from another seed, 11 barriers under 2.8 eV moved by a mean of 7% (37% at worst). Higher ones are usually too high: 11 moved by a mean of 12% (39% at worst), mostly downwards. The RPA, at r²SCAN's structures, differed from 113 full shells' barriers by a mean of 4%, and VASP's r²SCAN from 14 barriers by 1%. In cells four times as large, 9 barriers at charge +1 moved by a mean of 1.4%, and 3 other saddles weren't found again. Real films have rarer and deeper traps, and other defects, than a few small cells do.", "film_alone": {"atoms_in_a_cell": {"Hf": 20, "La": 20, "O": 70}, "density_g_per_cm3": 7.73, "r²SCAN_permittivity_at_Γ_as_a_median_of_three_cells": {"static": 21.91, "optical": 4.13}, "gap_at_Γ_eV": {"r²SCAN": 4.1, "r²SCAN+rVV10": 4.03, "PBEsol": 3.6, "HSE06": 5.19, "DD-PBE0": 5.84}}, "definitions": "A cell's barrier is the highest top on the lowest chain of hops found that takes the guest from its lowest site to a site at least 10 Å away, and counts from the lowest site. The search, in r²SCAN, pulled the guest from the low sites in many directions, ran elastic bands between some of them, converged the saddles that mattered, and relaxed to both sides of each. The other methods were run only at the first site and r²SCAN's one or two highest tops, so they can miss their own highest. It's that atom's own barrier, with no field and no other defect. The charge is the whole cell's, and the barrier has no correction for its images. The film's strain energy is that of its atoms as they stand, with the guest taken away, over the untouched film. Its lasting change compares the last site with the first, each emptied and relaxed. Two of the film's atoms count as bonded up to 0.33 Å over their covalent radii's sum, unless both are Si, Ge, B or P and they share two or more N, O or C neighbours. A bond is listed as broken or made only if their distance also changes by over 0.5 Å, and a metal's contacts with metals, Si or Ge aren't listed.", "this_charge's_mean_energy_over_the_stablest_at_mid-gap_eV": {"r²SCAN": 0.0, "HSE06": 0.0}, "mean_barrier_eV": {"r²SCAN": 1.47, "r²SCAN+rVV10": 1.46, "PBEsol": 1.4, "HSE06": 1.5, "DD-PBE0": 1.49}, "methods_spread_percent_of_r²SCAN's": 7, "methods_agree_on_the_cells'_order": true, "rates": {"about": "log₁₀ of the rate a second of such a move, from each method's mean barrier, with an assumed prefactor of 10¹³ a second, no field, and the film and the charge unchanged. An error of 0.2 eV is 1.5 powers of ten at 400 °C.", "100 °C": {"r²SCAN": -6.9, "r²SCAN+rVV10": -6.7, "PBEsol": -5.9, "HSE06": -7.3, "DD-PBE0": -7.1, "r²SCAN's_slowest_and_fastest_cells": [-7.2, -6.5]}, "400 °C": {"r²SCAN": 2.0, "r²SCAN+rVV10": 2.1, "PBEsol": 2.5, "HSE06": 1.8, "DD-PBE0": 1.8, "r²SCAN's_slowest_and_fastest_cells": [1.8, 2.2]}}, "by_cell": {"cell 1": {"search": "168 pulls and 16 bands met 52 sites and 12 converged saddles, in 5,801 force calls, of which the last 3,673 gained little or nothing.", "barrier_eV": {"r²SCAN": 1.49, "r²SCAN+rVV10": 1.49, "PBEsol": 1.41, "HSE06": 1.5, "DD-PBE0": 1.51, "RPA on r²SCAN's orbitals, at Γ only, with a screening cutoff of 400 eV": 1.53}, "r²SCAN": {"lowest_site": {"film's_bonds_changed": {"broken": {"La–O": 1}}, "neighbours_Å": "O 1.83, O 1.84, O 1.91, O 2.07, La 2.82", "guest's_Bader_charge_e": 0.87, "cell's_moment_μB": 0, "film's_strain_energy_eV": 1.02, "atoms_within_3.6_Å_of_the_guest_xyz": "O 1.70 0.63 0.25; O -0.72 1.38 -0.97; O -0.71 -0.44 1.71; O 0.97 -1.16 -1.40; Hf -0.84 -2.39 1.19; La 1.41 1.04 -2.21; Hf 2.54 -1.40 -0.16; O -1.41 -2.38 -0.90; O 1.22 -2.61 0.91; La 0.05 3.09 0.46; La -2.88 0.61 1.43; Hf -0.21 -2.25 -2.67; Hf 2.71 1.25 1.84; O -3.46 0.00 -0.76; O 1.47 0.44 3.21; O -0.48 -0.28 -3.52"}, "highest_top": {"distance_from_the_lowest_site_Å": 8.1, "film's_bonds_changed_since_then": {"broken": {"La–O": 3}, "made": {"La–O": 4}}, "neighbours_Å": "O 1.74, O 1.87, O 2.03, O 2.48, La 2.58", "guest's_Bader_charge_e": 0.88, "cell's_moment_μB": 0, "film's_strain_energy_eV": 1.95, "atoms_within_3.6_Å_of_the_guest_xyz": "O 0.45 -1.60 -0.52; O 1.25 1.34 -0.38; O -1.74 1.05 -0.12; O 0.11 -1.10 2.22; La -1.30 0.81 2.08; O -0.07 -0.30 -2.64; La -0.33 2.11 -1.83; La 2.25 -0.35 -1.72; Hf 0.02 -2.78 1.09; O 1.12 1.49 2.48; Hf -0.32 -2.40 -2.24; O 3.34 -0.52 0.41; O -1.96 -2.57 1.36"}, "hops": [{"top_eV": 1.47, "neighbours_at_the_top_Å": "O 1.87, O 2.01, O 2.45, La 3.13", "next_site_eV": 0.32, "neighbours_there_Å": "O 1.85, O 1.95, O 2.12", "guest_moves_Å": 6.3, "film's_largest_move_Å": 0.7, "lesser_sites_passed": 4}, {"top_eV": 1.49, "neighbours_at_the_top_Å": "O 1.74, O 1.87, O 2.03, O 2.48, La 2.58", "next_site_eV": 0.46, "neighbours_there_Å": "O 1.89, O 1.97, O 2.01, O 2.05, O 2.18, La 2.76, La 2.80", "guest_moves_Å": 4.4, "film's_largest_move_Å": 0.7}, {"top_eV": 1.48, "neighbours_at_the_top_Å": "O 1.81, O 1.89, O 1.91, La 2.57, La 2.77", "next_site_eV": 0.36, "neighbours_there_Å": "O 1.88, O 1.96, O 1.99, O 2.17, O 2.46", "guest_moves_Å": 4.4, "film's_largest_move_Å": 0.8, "lesser_sites_passed": 2}], "film's_bonds_changed_at_the_end": {"made": {"La–O": 1}}, "lasting_change_in_the_film_eV": 0.0}}, "cell 2": {"search": "320 pulls and 17 bands met 104 sites and 25 converged saddles, in 10,978 force calls, of which the last 3,680 gained little or nothing.", "barrier_eV": {"r²SCAN": 1.45, "r²SCAN+rVV10": 1.44, "PBEsol": 1.39, "HSE06": 1.5, "DD-PBE0": 1.48}, "r²SCAN": {"lowest_site": {"film's_bonds_changed": {"broken": {"Hf–O": 1, "La–O": 4}, "made": {"La–O": 4}}, "neighbours_Å": "O 1.82, O 1.86, O 1.89, O 2.37", "guest's_Bader_charge_e": 0.88, "cell's_moment_μB": 0, "film's_strain_energy_eV": 0.85, "atoms_within_3.6_Å_of_the_guest_xyz": "O 0.45 1.69 0.51; O -0.80 -0.99 1.37; O 1.31 -1.32 -0.35; O -1.28 -0.84 -1.80; Hf 0.83 -0.97 -2.28; O 0.88 1.06 -2.38; Hf 0.42 -2.71 1.02; La -1.15 0.95 2.57; O -1.63 2.35 -1.73; La -2.89 -1.60 0.58; Hf -0.44 3.32 -0.36; O 1.97 -1.88 2.18; Hf 2.04 2.51 1.54; O 3.02 0.72 1.79"}, "highest_top": {"distance_from_the_lowest_site_Å": 7.0, "film's_bonds_changed_since_then": {"broken": {"La–O": 12}, "made": {"Hf–O": 4, "La–O": 12}}, "neighbours_Å": "O 1.71, O 1.87, O 1.94, O 2.52, La 2.55, La 2.83", "guest's_Bader_charge_e": 0.87, "cell's_moment_μB": 0, "film's_strain_energy_eV": 1.65, "atoms_within_3.6_Å_of_the_guest_xyz": "O 1.39 -0.63 0.75; O -1.74 -0.60 0.29; O 0.67 1.66 -0.76; O 0.16 -0.74 -2.41; La -1.91 1.34 -1.03; La 2.34 0.06 -1.59; O -0.08 2.04 2.06; La -0.44 -2.43 1.54; La 2.07 1.85 1.43; O -2.34 2.39 1.00"}, "hops": [{"top_eV": 1.27, "neighbours_at_the_top_Å": "O 1.94, O 2.18, O 2.35, O 2.49, O 2.51, Hf 2.60, La 2.92, La 2.94", "next_site_eV": 0.67, "neighbours_there_Å": "O 1.91, O 1.94, O 2.02, O 2.04", "guest_moves_Å": 3.2, "film's_largest_move_Å": 0.3}, {"top_eV": 1.45, "neighbours_at_the_top_Å": "O 1.85, O 1.92, O 2.26, La 2.76", "next_site_eV": 0.44, "neighbours_there_Å": "O 1.87, O 1.88, O 1.97, O 2.15, La 2.79", "guest_moves_Å": 3.8, "film's_largest_move_Å": 1.1, "lesser_sites_passed": 1}, {"top_eV": 1.45, "neighbours_at_the_top_Å": "O 1.71, O 1.87, O 1.94, O 2.52, La 2.55, La 2.83", "next_site_eV": 0.44, "neighbours_there_Å": "O 1.88, O 1.97, O 2.01, O 2.40", "guest_moves_Å": 4.8, "film's_largest_move_Å": 1.3, "lesser_sites_passed": 2}, {"top_eV": 0.79, "neighbours_at_the_top_Å": "O 1.73, O 1.89, O 2.27, La 2.67", "next_site_eV": 0.7, "neighbours_there_Å": "O 1.74, O 1.89, O 1.93", "guest_moves_Å": 1.8, "film's_largest_move_Å": 0.3}], "film's_bonds_changed_at_the_end": {"broken": {"Hf–O": 1, "La–O": 4}, "made": {"Hf–O": 3}}, "lasting_change_in_the_film_eV": 0.08}}}, "run_times": ["further relaxations at one charge, in r²SCAN at the searches' cutoff, in our DFT code, 2 runs (111 atoms): 86 to 91 s each on one H100.", "a stretch of the search for hops, in r²SCAN at the searches' cutoff, in our DFT code, 2 runs (111 atoms): 828 to 1,465 s each on one H100.", "single points in r²SCAN, with the search for lower states, in our DFT code, 6 runs (110 to 111 atoms): 137 to 1,009 s each on 8 vCPUs (AMD EPYC 9755).", "single points in r²SCAN, then r²SCAN+rVV10, then PBEsol, with the search for lower states, in our DFT code, 6 runs (111 atoms): 240 to 344 s each on 8 vCPUs (AMD EPYC 9755).", "single points in HSE06, then DD-PBE0, with the search for lower states, in our DFT code, 6 runs (111 atoms): 19 to 38 s each on one H100.", "relaxations of the film with the guest taken out, in r²SCAN at the searches' cutoff, in our DFT code, 2 runs (110 atoms): 633 to 871 s each on 4 vCPUs (AMD EPYC 9755).", "single point with r²SCAN, then the RPA, in our DFT code, 3 runs (111 atoms): 60 to 67 s each on one H100.", "bands that could complete a lower chain, in r²SCAN at the searches' cutoff, in our DFT code (111 atoms): 13 s on one H100."]}